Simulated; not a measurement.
{"formula": "Y3ScTe4", "space_group": "Cmmm", "property": "band gap", "method": {"name": "HSE06, without phonons or spin–orbit coupling", "program": "dft", "known_error": "In our tests HSE06 closed several narrow gaps, of up to 0.3 eV, and an optical one of 0.75 eV. A zero can also be false where the real crystal has a lower symmetry."}, "notes": ["The calculation keeps the crystal's symmetry, so it could miss a gap that needs orbitals or charges to order, or atoms to pair."], "structure": {"cell": {"a": 8.595, "b": 12.153, "c": 4.293}, "sites": [["Y", "2a", 0, 0, 0], ["Y", "4f", 0.25, 0.25, 0.5], ["Sc", "2b", 0.5, 0, 0], ["Te", "4h", 0.2597, 0, 0.5], ["Te", "4i", 0, 0.255, 0]], "relaxed_in": "r²SCAN+rVV10", "starting_structure": "a calculated one from the Alexandria database"}, "values": {"band_gap_eV": 0.0, "band_gap_with_spin_orbit_eV": null}, "ground_state": {"method": "r²SCAN+rVV10", "program": "dft", "energy_above_hull_meV_per_atom": 54, "band_gap_eV": 0.0, "band_gap_with_spin_orbit_eV": 0.0, "magnetic_order": "none"}, "notes_on_the_results": {"notes": ["HSE06 with spin–orbit coupling wasn't run, since so plain a metal would have no gap with it either."]}, "run_times": {"this_property": ["HSE06 single point with band energies (8 atoms, 105 k-points, bands at 10 k-points): 30 s on 16 vCPUs (AMD EPYC)."]}}